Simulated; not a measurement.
{"formula": "Fe3(PO4)2·8H2O", "space_group": "C2/m", "property": "lattice thermal conductivity", "of": {"temperature_K": 600}, "method": {"name": "the phonons' Boltzmann equation with three-phonon, four-phonon and isotope scattering but none by spins, and wave-like tunnelling between branches, on forces from r²SCAN+U+rVV10", "program": "The DFT code, phono3py 4.13 and FourPhonon 1.3, with our own scripts for the force constants", "known_error": "In our tests near 300 K, some in PBEsol, crystals that were too anharmonic for this method or had imaginary modes came out at 0.3 to 4 times the measured value."}, "notes": ["An element's sites are numbered in the order in which the structure lists them.", "Wavevectors q are in the reciprocal axes of the conventional cell. After ≡ comes the shortest equivalent one.", "The remaining notes are on the crystal's structure and ground state.", "In our tests on oxides, the gap in r²SCAN with a U missed measured ones by 0.5 eV on average, and was about as often too wide as too narrow.", "r²SCAN+U+rVV10 can choose the wrong magnetic order, or give one to a crystal that really has none."], "caution": "Some of these results are doubtful; see the notes after them.", "structure": {"cell": {"a": 10.027, "b": 13.078, "c": 4.693, "beta": 104.25}, "sites": [["Fe", "2a", 0, 0, 0], ["Fe", "4g", 0, 0.3862, 0], ["H", "8j", 0.0399, 0.2137, 0.2894], ["H", "8j", 0.1295, 0.0845, 0.6343], ["H", "8j", 0.1317, 0.2971, 0.49], ["H", "8j", 0.1905, 0.1318, 0.9463], ["P", "4i", 0.3135, 0, 0.3753], ["O", "4i", 0.1563, 0, 0.3676], ["O", "4i", 0.3919, 0, 0.6985], ["O", "8j", 0.103, 0.1196, 0.7984], ["O", "8j", 0.1045, 0.2695, 0.29], ["O", "8j", 0.157, 0.4014, 0.7803]], "relaxed_in": "r²SCAN+U+rVV10 (U = 2.5 eV on Fe)", "starting_structure": "a measured one from the Crystallography Open Database"}, "values": {"conductivity_W_per_m_K": null}, "ground_state": {"method": "r²SCAN+U+rVV10", "program": "dft", "energy_above_hull_meV_per_atom": 0, "magnetic_order": "ferrimagnetic", "kind_of_order_is_decided_in_this_method": false}, "notes_on_the_results": {"notes": ["The conductivity isn't settled, since the calculation gives its phonons a mean width of 30.4% of their frequencies, counting none as over 100%, which is too wide for the method, whose limit is 8%. That width may be the method's error, since the crystal has stiff bonds, with phonons up to 3597 cm⁻¹, and where such bonds swing, as in a molecular ion, this method can overstate four-phonon scattering. Without four-phonon scattering, whose calculated rates are unsure once they are so high, the mean width would be 6.3%. The fitted force constants give no imaginary phonon.", "Much of the heat would pass by tunnelling between modes, which this method overestimates in a crystal of weakly bound layers, chains or molecules. The solution itself came to 2.43 W/(m K), as a mean over directions. That and the figures below may be far off, and count as no values. In our tests, crystals that were too anharmonic mostly came out at 0.4 to 0.9 times their measured conductivities, but CuI at 4 times. The force constants were fitted to the forces in 70 randomly displaced supercells, with Born charges found by perturbation theory with PBEsol+U, on the crystal as relaxed in that, with a U of 3.5 eV on Fe.", "By direction, the solution came to 2.29 W/(m K) along a, 1.79 along b and 3.02 along c, and its principal values are 1.79, 2.23 and 3.26. The lowest lies along b. The lowest isn't settled, since much of it is tunnelling between modes, which this method overestimates across weakly bound layers or chains.", "The forces are those of the ferrimagnetic state that was calculated, at 0 K. Its spins or orbitals then have less symmetry than the crystal, so the fit averages the force constants over their domains, and misses the harmonic forces by 0.6%. Heat that the spins carry is left out, and so is their scattering of phonons. That scattering would lower the lattice's part, above all where the spins are disordered. In our test at 300 K, MnF₂, MnO and MnTe, and NiO and Fe₂O₃ with a U, came out at 0.7 to 1.4 times their measured conductivities, but Cr₂O₃ at 3.4 times.", "The heat capacity is 3.65 MJ/(m³ K). In displacements as large as classical thermal motion's, the cubic forces are 24% of the harmonic ones. The strongest bonds set that figure, which says little of a loosely held atom. Over all the modes, most of which carry little heat, the phonons' widths are on average 30.4% of their frequencies, and would be 6.3% without four-phonon scattering. Four-phonon collisions make 33% of the scattering of those that carry the heat.", "Half of the heat is carried by phonons below 67 cm⁻¹, and nine tenths below 142, in a spectrum that reaches 3597 and whose widest gap runs from 1684 to 3249. Half is carried by free paths of over 5.0 nm, in modes that hold 0.58% of the heat capacity. Half is carried by phonons that are faster than 3.0 km/s, and half by those that live longer than 1.4 ps. These medians follow whichever modes still carry the heat, so more scattering can raise them.", "By frequency, in steps of 50 cm⁻¹ from zero, the shares of the heat are 32, 47, 12, 2, 2 and 2%, with 3% above 300. By branch, counted from the lowest at each wavevector, the first 6 carry 20, 28, 24, 10, 4 and 2%, and the other 105 together 12%.", "These are the 8 modes with the largest shares of the heat on this mesh of 126 wavevectors, each with its number of equivalent wavevectors, its frequency, speed and lifetime, and their joint share: branch 3 at q = (0, 0, 1/7), ×2, 65 cm⁻¹, 5.9 km/s, 3.0 ps, 5.9%; branch 2 at q = (1/3, 0, −1/7), ×2, 46 cm⁻¹, 3.6 km/s, 5.0 ps, 3.8%; branch 3 at q = (1/3, 0, 0), ×2, 71 cm⁻¹, 5.9 km/s, 1.5 ps, 3.5%; branch 2 at q = (1/3, 0, 0), ×2, 39 cm⁻¹, 3.7 km/s, 3.8 ps, 3.4%; branch 3 at q = (1/3, 0, −1/7), ×2, 79 cm⁻¹, 5.3 km/s, 2.0 ps, 3.2%; branch 2 at q = (0, 0, 1/7), ×2, 41 cm⁻¹, 3.9 km/s, 3.7 ps, 3.2%; branch 4 at q = (1/3, 1/3, 0), ×4, 77 cm⁻¹, 5.2 km/s, 1.1 ps, 3.0%; branch 3 at q = (0, 1/3, 0), ×2, 38 cm⁻¹, 4.1 km/s, 3.7 ps, 2.8%. The modes nearest Γ also stand for the longer waves that the mesh misses, so their shares, and those of the lowest frequencies, depend on the mesh. The four-phonon rates are sampled at random, so the lifetime and share of a mode that is scattered mostly that way can be far off.", "It would be 20% higher without four-phonon scattering, the same with one isotope of each element, and the same by relaxation times. Tunnelling between modes gives 70% of it, or 1.7 W/(m K), which is left out of the shares of the heat above. Our own correction for the longest sound waves, which phono3py's mesh samples poorly, gives 7% of the conductivity. In grains of 100 nm, whose walls scatter every phonon, it is 2.37 W/(m K), or 98% as much. That includes 1.7 W/(m K) of tunnelling, which was calculated again with the walls' scattering added to the modes' widths. Of the heat in those grains, tunnelling aside, half is carried below 71 cm⁻¹ and nine tenths below 151, and the lowest three branches carry 70%. Tunnelling isn't calculated again for the mean values without four-phonon scattering and with one isotope of each element, but is held at 1.7 W/(m K).", "By the fitted force constants, the lowest optical mode at Γ is 84 cm⁻¹, with 70% of its kinetic energy on O (27% on O4 and 14% on O3), 13% on P and 10% on Fe (10% on Fe2); and the lowest mode of the waves that double the cell, at the zone-boundary point q = (1, 0, 0) ≡ (0, 1, 0), is 53 cm⁻¹, moving the atoms mostly along a, with 42% of its kinetic energy on O (14% on O5 and 11% on O3), 41% on Fe (26% on Fe2 and 15% on Fe1) and 15% on P. A mode can be low because its atoms are heavy, so these shares needn't show which atom is held most loosely.", "At 600 K its phonons are strongly damped. Heat then also shifts their frequencies, which is left out, and can change the value by a third or more. The widths and the four-phonon share may be too high, and the conductivity too low, since the crystal has stiff bonds, with phonons up to 3597 cm⁻¹, and where such bonds swing, as in a molecular ion, this method can overstate four-phonon scattering. Hydrogen's zero-point motion is large, and its effect on the force constants is left out. In our test, r²SCAN gave LiH 1.5 times its measured conductivity, and NaH 3 times a pressed pellet's.", "A separate calculation of its harmonic spectrum, by frozen waves, found no imaginary mode at its own wavevectors.", "The remaining notes are on the crystal's structure and ground state.", "The magnetic order is undecided, since the lowest states are too close to rank with confidence.", "In rougher runs, whose k-points may differ, another magnetic order lies only 1.8 meV per Fe above the one that is given, and has a gap in r²SCAN+U+rVV10 that is about 0.4 eV narrower."]}, "run_times": {"this_property": ["Drawing of randomly displaced supercells: 7 s on 4 vCPUs (AMD EPYC).", "r²SCAN+U+rVV10 single point, 74 runs (spin-polarised): from 22 s (111 atoms, 4 k-points) to 2.5 min (185 atoms, 6 k-points) on 16 vCPUs, summing to 68 min.", "PBEsol+U single point, 2 runs (37 atoms, 36 k-points, spin-polarised): 53 to 56 s each on 4 vCPUs (Intel Xeon).", "PBEsol+U search for the lowest filling of the orbitals (37 atoms, 12 k-points, spin-polarised, light settings): 1.9 min on 4 vCPUs (Intel Xeon).", "PBEsol+U relaxation, 2 runs (37 atoms, spin-polarised): 26 s (36 k-points, 9 steps) and 46 s (144 k-points, 2 steps) on 16 vCPUs.", "PBEsol+U single point with band energies, 2 runs (37 atoms, 144 k-points, spin-polarised): 31 s (bands at 58 k-points) and 49 s (bands at 93 k-points) on 16 vCPUs (AMD EPYC).", "PBEsol+U DFPT permittivity and Born charges with their ground state (37 atoms, 36 k-points, spin-polarised): 3.4 min on 16 vCPUs (AMD EPYC).", "phono3py and FourPhonon, phonon Boltzmann transport with three-phonon scattering and randomly sampled four-phonon processes, after a fit of force constants to given forces (37 atoms, 126 three-phonon q-points): 14 min on 16 vCPUs (AMD EPYC).", "Together these used 24 vCPU-hours."]}}